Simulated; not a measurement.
{"formula": "In3GaN4", "space_group": "Cm", "property": "vacancy", "of": {"defect": "In vacancy", "site": ["In", "2a", 0.2441, 0, 0.9068], "charge": 0}, "method": {"name": "r²SCAN supercell, relaxed in a fixed cell", "program": "dft", "known_error": "In 25 pure metals the vacancy's energy was 0.3 eV from the measured one on average and up to 1.1 eV off, and five vacancies other than O's in compounds with a gap were 0.2 to 1.1 eV too low; no alloy or metallic compound was checked, and of magnetic compounds only two oxides, whose O vacancies were 0.3 and 0.9 eV too high."}, "notes": ["It is in a supercell of 72 atoms that repeats every 10.3 Å.", "In the compound the chemical potential of In is at most its element's, and wherever it is lower, the vacancy costs less by as much.", "This functional tends to spread electrons that may really be localised, with a distortion and a deep level, and no starting structure was made to localise a single one.", "Only the neutral defect was calculated, though in a crystal with a gap a charged one may cost less.", "An element's sites are numbered in the order in which the structure lists them."], "caution": "Some of these results are doubtful; see the notes after them.", "structure": {"cell": {"a": 12.681, "b": 3.449, "c": 5.992, "beta": 117.93}, "sites": [["In", "2a", 0, 0, 0], ["In", "2a", 0.2441, 0, 0.9068], ["In", "2a", 0.4888, 0, 0.4893], ["Ga", "2a", 0.7457, 0, 0.4176], ["N", "2a", 0.1947, 0, 0.2137], ["N", "2a", 0.4337, 0, 0.0975], ["N", "2a", 0.6827, 0, 0.6624], ["N", "2a", 0.9213, 0, 0.5933]], "relaxed_in": "r²SCAN", "starting_structure": "an ordered model of a disordered alloy, made by putting other elements into a structure from the Materials Project or the Crystallography Open Database and relaxing it with the learned potential PET-OMat"}, "values": {"formation_energy_with_its_atom_put_in_its_element_eV": 4.57, "the_same_with_no_atom_moved_eV": 6.74, "element_as": "tetragonal In (space group I4/mmm)", "change_of_net_moment_muB": null}, "ground_state": {"method": "r²SCAN", "program": "dft", "energy_above_hull_meV_per_atom": 47, "magnetic_order": "none"}, "notes_on_the_results": {"notes": ["Of the sites that DFT relaxed, the cheapest is In2.", "Relaxing moves the nearest atoms: 4 N by between 1.24 Å inwards and 0.05 Å outwards. That counts only the distance from the site, and the whole move is up to 2.28 Å. The distances that shorten by 0.4 Å or more, to under 3.6 Å, are 1 N–N from 3.41 to 1.15 Å, 1 In–N from 5.25 to 3.18 Å, 2 Ga–N from 4.08 to 3.16 Å, 2 In–N from 4.05 to 3.52 Å and 2 N–N from 3.48 to 2.78 Å.", "It has a moment of 0.67 μB. This cell's electrons don't divide between the spins in whole numbers, as a lone defect's would, so its moment is unsure. The crystal's gap in r²SCAN is 0.33 eV, and the vacancy leaves 3.0 electrons in the conduction band or near it. Electrons or holes crowd the band of so small a cell, and an estimate of that, 1.16 eV, has been taken off the energy. Even so, the vacancy's energy can lie 0.5 eV from a lone one's.", "A learned potential (PET-OMat) gave DFT its first guesses. It also pushed the atoms around this vacancy to look for other minima, and found four low ones, of which DFT took the three lowest. None of those led DFT to a clearly lower form. 12 further starting structures for DFT had a new bond between two of the vacancy's anions. One of those gave the lowest form. Also relaxed: In2 from a pushed guess, 0.02 eV higher (its largest move is N's 2.26 Å, its shortest new contact is N–N at 1.13 Å and its highest filled level lies about 1.4 eV above the valence band); In2 from another pushed guess, 0.10 eV higher (its largest move is N's 2.31 Å, its shortest new contact is N–N at 1.16 Å and its highest filled level lies about 1.3 eV above the valence band); In1 from a pushed guess, 0.14 eV higher (its largest move is N's 2.40 Å, its shortest new contact is N–N at 1.15 Å and its highest filled level lies about 1.4 eV above the valence band); In1 from a starting structure with bonded anions, 0.20 eV higher; In3 from a starting structure with bonded anions, 0.15 eV higher; In3 from a pushed guess, 0.22 eV higher; In1 from another pushed guess, 0.34 eV higher; In3 from another pushed guess, 0.36 eV higher; In1 from another pushed guess, 0.67 eV higher; In2 from another pushed guess, 0.78 eV higher; In2 from a starting structure with bonded anions, 0.86 eV higher; In2 from a starting structure with bonded anions, 0.89 eV higher; and 8 more.", "The remaining notes are on the crystal's structure and ground state.", "Another structure of this formula, one from the Materials Project in space group P6_3mc, lies 26 meV per atom below the crystal.", "In r²SCAN, a gap as narrow as this crystal's is often half the real one, or less."]}, "run_times": {"this_property": ["The learned potential PET-OMat, relaxations of a supercell with a vacancy (71 atoms, 3 defect positions): 63 s on 16 vCPUs (AMD EPYC).", "r²SCAN relaxation in a fixed cell, 46 runs (16 k-points): from 40 s (71 atoms, 5 steps) to 6.2 min (71 atoms, spin-polarised, 18 steps) on 16 vCPUs (AMD EPYC), summing to 1.8 h.", "r²SCAN single point, 62 runs (71 atoms): from 26 s (16 k-points) to 3.0 min (48 k-points, spin-polarised) on 16 vCPUs (AMD EPYC), summing to 78 min.", "r²SCAN single point, 2 runs (8 atoms): 9 s (144 k-points) and 16 s (432 k-points) on 4 vCPUs (AMD EPYC).", "Together these used 50 vCPU-hours.", "Its runs, timed or not, include those on the perfect crystal, but not any shared ones behind its element's energy."]}}